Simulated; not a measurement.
{"formula": "C8H10Cu2I3NO2", "space_group": "P-1", "property": "relaxed structure and formation energy", "method": {"name": "r²SCAN+rVV10", "program": "dft", "known_error": "On molecular and organic crystals with hydrogen in our tests, none with a Hubbard U, it put 14 formation energies 0.1 eV per atom below their measured enthalpies, and made volumes 5% too small, on average. Its competing phases and elements may have used any of our builds. Put on one zero, their energies agreed within 0.13 meV per atom in nine of ten, but about one magnetic run in fifty ended in another state."}, "notes": ["The values with spin–orbit coupling rest on a further run, with no atom moved. All the others leave it out.", "The hull is built from a list of measured and predicted phases of these elements, in the same method. Most of those were relaxed by a learned potential and then loosely by DFT, which in a few left the potential's cell as it was.", "In our tests the cohesive energies of 22 transition metals missed by 0.4 eV per atom on average, and a compound carries its elements' errors in proportion.", "The formation energy leaves out zero-point energy, which matters with so much hydrogen.", "An organic compound can lie far above the hull and still keep, since its bonds change only over high barriers.", "The groups are judged by their atoms' distances, and leave out bonds to metals.", "A label such as H1 counts that element's sites, in the structure's order.", "The formation energy is relative to N₂ molecules, H₂ molecules, fcc Cu, graphite, O₂ molecules and solid I₂.", "Our list of phases has no other structure of this formula, so none was compared.", "r²SCAN binds monovalent Cu in halides too weakly against divalent Cu and the metal, by 0.3 to 0.5 eV for each Cu atom in our tests against measurement. So it makes the real CuCl, CuBr and CuI unstable, and halides with less Cu too stable.", "r²SCAN+rVV10 puts Cu's and Ag's filled d levels too high, so such a compound's gap is typically 0.6 to 1.1 eV too narrow, and can close."], "caution": "Some of these results are doubtful; see the notes after them.", "values": {"formation_energy_eV_per_atom": -0.239, "energy_above_hull_meV_per_atom": 177, "cohesive_energy_eV_per_atom": 4.4, "band_gap_eV": 0.31, "gap_is_direct": false, "least_direct_gap_eV": 0.37, "density_g_per_cm3": 3.14, "volume_Å3_per_atom": 13.42, "magnetic_order": "none", "formation_energy_with_spin_orbit_eV_per_atom": -0.236, "band_gap_with_spin_orbit_eV": 0.29, "least_direct_gap_with_spin_orbit_eV": 0.35, "covalent_groups_of_non_metals_per_formula_unit": {"C8H10NO2": 1}, "dimensions_of_bonding": 1, "is_polar": false, "nearest_neighbours_Å": {"H–C": 1.08, "C–O": 1.21, "N–C": 1.35, "C–C": 1.37, "Cu–Cu": 2.42, "Cu–I": 2.53}, "neighbours": {"N": "3 C (2 at 1.35 and 1 at 1.47 Å)", "H1, H2, H3, H4, H5, H6, H7, H8, H9 and H10": "1 C at 1.08 to 1.09 Å", "Cu1 and Cu2": "2 Cu at 2.42 to 2.50 Å and 4 I at 2.53 to 2.84 Å [CuI₄, with angles of 97 to 125°]", "C1 and C3": "1 H at 1.08 Å, 1 N at 1.35 Å and 1 C at 1.37 to 1.38 Å (N–C–C 120°)", "C2 and C4": "1 H at 1.08 Å and 2 C at 1.37 to 1.39 Å (C–C–C 119°)", "C5": "3 C (2 at 1.39 and 1 at 1.49 Å)", "C6": "3 H at 1.09 Å and 1 N at 1.47 Å", "C7": "3 H at 1.09 Å and 1 O at 1.45 Å", "C8": "2 O at 1.21 and 1.33 Å (125° apart) and 1 C at 1.49 Å", "O1": "2 C at 1.33 and 1.45 Å (115° apart)", "O2": "1 C at 1.21 Å", "I1": "2 Cu at 2.63 and 2.66 Å (55° apart)", "I2": "3 Cu (1 at 2.53, 1 at 2.70 and 1 at 2.84 Å)", "I3": "3 Cu (1 at 2.53, 1 at 2.72 and 1 at 2.74 Å)"}, "lowest_mixture_of_other_formulas": [{"formula": "C", "share_of_atoms": 0.288}, {"formula": "H2O", "space_group": "R-3", "share_of_atoms": 0.231, "formation_energy_eV_per_atom": -1.067, "structure_is_from": "the Materials Project"}, {"formula": "NH4I", "space_group": "P4/nmm", "share_of_atoms": 0.231, "formation_energy_eV_per_atom": -0.499, "structure_is_from": "the Materials Project"}, {"formula": "Cu4I5", "space_group": "I-4", "share_of_atoms": 0.139, "formation_energy_eV_per_atom": -0.215, "structure_is_from": "OQMD"}, {"formula": "CH4", "space_group": "I-43m", "share_of_atoms": 0.096, "formation_energy_eV_per_atom": -0.258, "structure_is_from": "the Materials Project"}, {"formula": "Cu", "share_of_atoms": 0.015}], "energy_above_that_mixture_meV_per_atom": 177}, "structure": {"cell": {"a": 8.041, "b": 8.552, "c": 10.907, "alpha": 87, "beta": 70.92, "gamma": 80}, "sites": [["N", "2i", 0.1431, 0.0159, 0.2759], ["H", "2i", 0.0787, 0.878, 0.1529], ["H", "2i", 0.1271, 0.7254, 0.4974], ["H", "2i", 0.1954, 0.1645, 0.3975], ["H", "2i", 0.2493, 0.0269, 0.7493], ["H", "2i", 0.3177, 0.4192, 0.5177], ["H", "2i", 0.2936, 0.2691, 0.6388], ["H", "2i", 0.3496, 0.8212, 0.231], ["H", "2i", 0.3721, 0.9752, 0.1136], ["H", "2i", 0.3647, 0.4473, 0.6648], ["H", "2i", 0.4105, 0.0039, 0.2628], ["Cu", "2i", 0.0708, 0.5712, 0.0617], ["Cu", "2i", 0.3633, 0.4459, 0.0659], ["C", "2i", 0.024, 0.963, 0.232], ["C", "2i", 0.0883, 0.8146, 0.5728], ["C", "2i", 0.0907, 0.1266, 0.3701], ["C", "2i", 0.1557, 0.9833, 0.7131], ["C", "2i", 0.214, 0.8718, 0.613], ["C", "2i", 0.3329, 0.9497, 0.2172], ["C", "2i", 0.3692, 0.3622, 0.5927], ["C", "2i", 0.4096, 0.8151, 0.5547], ["O", "2i", 0.4443, 0.7046, 0.4648], ["O", "2i", 0.4783, 0.1353, 0.4132], ["I", "2i", 0.1163, 0.54, 0.2902], ["I", "2i", 0.2024, 0.2553, 0.9677], ["I", "2i", 0.3509, 0.703, 0.9063]], "relaxed_in": "r²SCAN+rVV10", "before_relaxation": {"source": "a measured one from the Crystallography Open Database", "space_group": "P-1", "cell": {"a": 8.19, "b": 8.789, "c": 11.158, "alpha": 88.27, "beta": 72.11, "gamma": 79.06}, "sites": [["N", "2i", 0.1473, 0.0235, 0.2669], ["H", "2i", 0.0703, 0.8972, 0.159], ["H", "2i", 0.1177, 0.7414, 0.5192], ["H", "2i", 0.1739, 0.1673, 0.3906], ["H", "2i", 0.2213, 0.0174, 0.7523], ["H", "2i", 0.3192, 0.3665, 0.5284], ["H", "2i", 0.3311, 0.2698, 0.6469], ["H", "2i", 0.3603, 0.8582, 0.2333], ["H", "2i", 0.3639, 0.9709, 0.1213], ["H", "2i", 0.3666, 0.4395, 0.6369], ["H", "2i", 0.3982, 0.025, 0.2425], ["Cu", "2i", 0.0697, 0.5702, 0.0674], ["Cu", "2i", 0.3617, 0.4506, 0.0753], ["C", "2i", 0.031, 0.97, 0.2253], ["C", "2i", 0.0809, 0.8167, 0.5836], ["C", "2i", 0.0929, 0.1302, 0.3621], ["C", "2i", 0.1428, 0.9795, 0.7215], ["C", "2i", 0.205, 0.8727, 0.6223], ["C", "2i", 0.3332, 0.9644, 0.2113], ["C", "2i", 0.3795, 0.3456, 0.5903], ["C", "2i", 0.3966, 0.8211, 0.5648], ["O", "2i", 0.4323, 0.7145, 0.4736], ["O", "2i", 0.4967, 0.1297, 0.4039], ["I", "2i", 0.1189, 0.5515, 0.2897], ["I", "2i", 0.1974, 0.2618, 0.9692], ["I", "2i", 0.35, 0.6959, 0.9102]]}}, "measured": ["Measured at an unlisted temperature: a = 8.190 Å, b = 8.789 Å, c = 11.158 Å, α = 88.27°, β = 72.11° and γ = 79.06° (Yu et al., Dalton transactions, 2018; COD 7047242). The relaxed volume is 6.9% smaller. In the measured cell, the relaxed fractional coordinates put every atom but H within 0.16 Å of its measured place, and every H within 0.48 Å. A measured place of H is often rough, above all where it was found with X-rays, which hardly see H and put it too near the atom that it is bonded to."], "notes_on_the_results": {"notes": ["DFT reaches this structure both by itself and after a learned potential has taken the relaxation's first steps. No distortion of lower symmetry was looked for, except any that an order of spins or orbitals brings, so the crystal may be unstable against one.", "With a gap as narrow as this crystal's, r²SCAN+rVV10 can put the wrong valley lowest, as it does in Ge.", "Its volume ends 7% smaller than in the measured structure from which it began. The calculation leaves out thermal and zero-point expansion.", "Through its 4 I, each Cu shares a face with 1 Cu, an edge with 1 Cu, and corners with 2 Cu (Cu–I–Cu 106 to 109°). That count leaves out N, C and O.", "The strongest bonds, judged by their lengths, form chains and separate C₈H₁₀O₂N groups, and the shortest contact between those is H–O at 2.29 Å. That joins two of one kind of part, and not parts of different kinds. Between atoms other than H it is O–O at 2.96 Å.", "No lower state came from starting with parallel or opposed spins.", "The band gap is indirect, from the zone-boundary point k = (0, 0.5, −0.5) to the zone-boundary point k = (0.5, 0.5, 0.5). The least direct gap lies at a point near k = (0.05, −0.4, 0.27). Here k is in the reciprocal axes of the conventional cell.", "Spin–orbit coupling changes the gap by at most a third, and on average narrows the direct gaps by under a third of the least one, so the bands are taken not to be inverted by it. Its band edges weren't searched for again with spin–orbit coupling, so its gap with that may be too wide."]}, "run_times": {"relaxation_and_ground_state": ["The learned potential PET-MAD, first guess at the structure, which DFT may not use (52 atoms): 44 s on 4 vCPUs (AMD EPYC).", "r²SCAN+rVV10 single point, 8 runs (52 atoms): from 11 s (12 k-points, spin-polarised) to 43 s (96 k-points) on 16 vCPUs (AMD EPYC), summing to 2.8 min.", "r²SCAN+rVV10 relaxation, 3 runs (52 atoms): from 37 s (72 k-points, 2 steps) to 1.7 min (32 k-points, 15 steps) on 16 vCPUs (AMD EPYC), summing to 3.0 min.", "r²SCAN+rVV10 single point with band energies, 3 runs (52 atoms, 45 k-points): from 24 s (bands at 15 k-points) to 75 s (bands at 146 k-points) on 16 vCPUs (AMD EPYC), summing to 2.5 min.", "r²SCAN+rVV10+SOC single point with band energies (52 atoms, 18 k-points, bands at 14 k-points): 46 s on 16 vCPUs (AMD EPYC).", "Together these used 2.5 vCPU-hours."]}}